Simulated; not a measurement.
{"formula": "CaLuAgS3", "space_group": "C2/m", "property": "Bader charges", "method": {"name": "r²SCAN, with Bader's analysis of the density", "program": "our DFT code", "known_error": "In our tests on over 100 crystals, our DFT code's and VASP's mean charges of an element differed by 0.01 e in the median, and by about 0.3 e at most, in perchlorates, where our DFT code's match a calculation with all the electrons."}, "notes": ["Sites are numbered by element in the order of the structure's list, and are given only where an element's atoms differ by 0.05 e or more.", "A Bader charge is not an oxidation state: in a salt it's usually smaller, and in an alloy it also counts how the atoms share the space.", "Our own script averages the atoms' charges, and gives any maximum of the density on a bond between two like atoms of a non-metal or metalloid to those atoms.", "The remaining notes are on the crystal's structure and ground state.", "r²SCAN puts Cu's and Ag's filled d levels too high, so such a compound's gap is typically 0.6 to 1.1 eV too narrow, and can close."], "structure": {"cell": {"a": 16.907, "b": 3.833, "c": 8.185, "beta": 103.85}, "sites": [["Ag", "4i", 0.0245, 0, 0.7153], ["Ca", "4i", 0.3678, 0, 0.9279], ["Lu", "4i", 0.3344, 0, 0.411], ["S", "2a", 0, 0, 0], ["S", "2d", 0, 0.5, 0.5], ["S", "4i", 0.1716, 0, 0.3588], ["S", "4i", 0.1842, 0, 0.8262]], "relaxed_in": "r²SCAN", "starting_structure": "a calculated one from the Open Quantum Materials Database"}, "values": {"mean_charges_e": {"Ag": 0.35, "Ca": 1.56, "Lu": 1.99, "S": -1.3}, "charges_of_unlike_sites_e": {"S1": -1.24, "S2": -1.09, "S3": -1.4, "S4": -1.34}, "mean_basin_volumes_Å3": {"Ag": 19.5, "Ca": 14.0, "Lu": 13.7, "S": 27.2}}, "ground_state": {"method": "r²SCAN", "program": "our DFT code", "energy_above_hull_meV_per_atom": 43, "magnetic_order": "none"}, "run_times": {"this_property": ["Our DFT code, r²SCAN single point with Bader charges (12 atoms, 160 k-points): 54 s on 4 vCPUs (Intel Xeon)."]}}